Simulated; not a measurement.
{"formula": "Ti2W2Mn", "space_group": "I4/mmm", "property": "orbital make-up of the electronic states", "method": {"name": "r²SCAN, with Löwdin's projections of the states", "program": "our DFT code", "known_error": "In our tests on 61 crystals, our DFT code and VASP agreed within 0.05 eV on a centre and 1 point on a share nine times in ten, but another choice of orbitals often changes a share by 10 to 60% of itself, and typically moves a centre by 0.1 eV, or by 0.3 for an early metal's d and 0.7 for a metal's p."}, "notes": ["Our DFT code projects the states on free atoms' orbitals, made orthogonal by Löwdin's method, and our own script averages over energy, so counts and shares are approximate.", "A shell's centre is the mean energy of the middle 80% of its filled states, over all its element's atoms, and its marks are the means around their 10% and 90% points. Its count includes its share of the bonds, so a formally empty shell has one too.", "Energies are from the Fermi level, and states are counted down to −12 eV, or −17 for Ti 3d and W 5d. A shell may have gaps between its marks, so its centre is a mean and needn't be a level. Weight in a distant band can pull a mark far out, and the centre too.", "Densities of states are of both spins, and are converged to about 5%, except beside narrow peaks and in dips. Those at the Fermi level are averaged over about 0.1 eV, so beside a steep edge they take in its tail.", "The rest of the states lies in shells that aren't named, such as most elements' outer s, or in no orbital, as between the atoms. Most metals' empty p shells aren't projected on, so their neighbours' counts and shares take in part of that weight.", "These states are calculated without spin–orbit coupling, which would split W 5d.", "The remaining notes are on the crystal's structure and ground state.", "r²SCAN can give a metal moments that are too large, or that the real one lacks, and can choose the wrong order."], "structure": {"cell": {"a": 3.15, "c": 15.643}, "sites": [["Ti", "4e", 0, 0, 0.4018], ["W", "4e", 0, 0, 0.2017], ["Mn", "2a", 0, 0, 0]], "relaxed_in": "r²SCAN", "starting_structure": "a calculated one from the Alexandria database"}, "values": {"filled_shells": {"Ti 3d": {"electrons_per_atom": 2.9, "centre_eV": -1.59, "lower_mark_eV": -3.6, "upper_mark_eV": -0.3}, "W 5d": {"electrons_per_atom": 5.1, "centre_eV": -2.26, "lower_mark_eV": -4.3, "upper_mark_eV": -0.6}, "Mn 3d": {"electrons_per_atom": 5.7, "centre_eV": -2.3, "lower_mark_eV": -3.4, "upper_mark_eV": -0.5}}, "states_at_the_fermi_level_per_eV_per_atom": 0.99, "mean_states_per_eV_per_atom_in_ranges_from_the_fermi_level": {"−1.5 to 0 eV": 1.21, "−0.3 to 0 eV": 1.09, "0 to 0.3 eV": 0.85, "0 to 1.5 eV": 0.71}, "shares_at_the_fermi_level_percent": {"Ti 3d": 39, "Mn 3d": 26, "W 5d": 19, "the rest": 17}, "states_at_the_fermi_level_per_eV_per_atom_of_its_element": {"Ti 3d": 0.95, "W 5d": 0.46, "Mn 3d": 1.27}}, "ground_state": {"method": "r²SCAN", "program": "our DFT code", "energy_above_hull_meV_per_atom": 39, "magnetic_order": "ferromagnetic"}, "notes_on_the_results": {"notes": ["Within 1.5 eV of the Fermi level the density of states, per eV and atom and averaged over about 0.1 eV, is highest (1.47) at −1.45 eV. Within 1.5 eV of the Fermi level it is lowest (0.51) at +0.70 eV."]}, "run_times": {"this_property": ["Our DFT code, r²SCAN single point with density of states (5 atoms, 12×12×12 k-mesh, 21×21×21 k-mesh for the density of states, spin-polarised): 40 s on 16 vCPUs (AMD EPYC)."]}}